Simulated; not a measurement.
{"formula": "La2PdAl7", "space_group": "P-4m2", "property": "electric field gradients and quadrupole couplings", "method": {"name": "r²SCAN", "program": "our DFT code", "known_error": "In our tests on 74 crystals, 83 quadrupole couplings of various elements lay typically 10% from the measured ones, and within 25% four times in five, though small ones can be far off."}, "notes": ["The gradients are for atoms at rest. Vzz is the tensor's principal value of largest size. A coupling is the size of eQVzz/h, for the isotope's tabulated quadrupole moment Q (Stone, IAEA, INDC(NDS)-0833, 2021). A site's number counts its element's sites in the structure's order.", "The gradient at Pd is what is left of large parts that cancel. In our repeats of gradients over 0.3 × 10²¹ V/m² that passed our other checks, our DFT code's and VASP's sizes differed by over a quarter at 3 of 36 sites of Pd and 12 of 55 of Pt."], "caution": "Some of these results are doubtful; see the notes after them.", "structure": {"cell": {"a": 4.334, "c": 11.001}, "sites": [["La", "2g", 0, 0.5, 0.25], ["Pd", "1a", 0, 0, 0], ["Al", "1b", 0.5, 0.5, 0], ["Al", "1c", 0.5, 0.5, 0.5], ["Al", "1d", 0, 0, 0.5], ["Al", "2g", 0, 0.5, 0.641], ["Al", "2g", 0, 0.5, 0.8757]], "relaxed_in": "r²SCAN", "starting_structure": "a calculated one from the Alexandria database"}, "values": {"sites": {"La": {"Vzz_1e21_V_per_m2": 3.28, "asymmetry": 0.87, "isotope": "139La", "quadrupole_coupling_size_MHz": 16.3, "highest_NQR_line_MHz": 3.21}, "Pd": {"Vzz_1e21_V_per_m2": -3.11, "asymmetry": 0.0, "isotope": "105Pd", "quadrupole_coupling_size_MHz": 49.7, "highest_NQR_line_MHz": 14.9}, "Al1": {"Vzz_1e21_V_per_m2": -1.21, "asymmetry": 0.0, "Vzz_axis": "along c", "isotope": "27Al", "quadrupole_coupling_size_MHz": 4.3, "highest_NQR_line_MHz": 1.29}, "Al2": {"Vzz_1e21_V_per_m2": -1.93, "asymmetry": 0.0, "Vzz_axis": "along c", "isotope": "27Al", "quadrupole_coupling_size_MHz": 6.83, "highest_NQR_line_MHz": 2.05}, "Al3": {"Vzz_1e21_V_per_m2": -1.92, "asymmetry": 0.0, "Vzz_axis": "along c", "isotope": "27Al", "quadrupole_coupling_size_MHz": 6.82, "highest_NQR_line_MHz": 2.05}, "Al4": {"Vzz_1e21_V_per_m2": 0.25, "asymmetry": 0.83, "Vzz_axis": "at right angles to c", "isotope": "27Al", "quadrupole_coupling_size_MHz": 0.889, "highest_NQR_line_MHz": 0.242}, "Al5": {"Vzz_1e21_V_per_m2": -0.64, "asymmetry": 0.98, "isotope": "27Al", "quadrupole_coupling_size_MHz": 2.27, "highest_NQR_line_MHz": 0.601}}}, "ground_state": {"method": "r²SCAN", "program": "our DFT code", "energy_above_hull_meV_per_atom": 54, "magnetic_order": "none"}, "notes_on_the_results": {"notes": ["At Al4, a coarser mesh of k-points changes the gradient by 7%.", "By Löwdin's projections, Al1's p orbital along the axis of Vzz holds 0.80 electrons, and the two across it 0.74 each on average; Al2's p orbital along the axis of Vzz holds 0.81 electrons, and the two across it 0.67 each on average; Al3's p orbital along the axis of Vzz holds 0.80 electrons, and the two across it 0.66 each on average. These counts move charge from anions to cations, so they compare only between sites with like neighbours, and to about 0.03 electron. In our tests an imbalance of under 0.2 electron followed the gradient poorly.", "At La and Pd, a coarser mesh of k-points may change the gradient by up to a quarter, or by 0.04 × 10²¹ V/m² where it is small.", "Where the asymmetry is near 1, Vzz's sign and axis say little.", "The remaining notes are on the crystal's structure and ground state.", "The crystal lies 54 meV per atom above another structure of this formula, one built by analogy with a form of La₂NiAl₇, in space group I4_1md."]}, "run_times": {"this_property": ["Our DFT code, r²SCAN single point with electric field gradients, 2 runs (10 atoms): 10 s (968 k-points) and 15 s (1,960 k-points) on 16 vCPUs (AMD EPYC).", "Our DFT code, r²SCAN single point (10 atoms, 432 k-points): 25 s on 4 vCPUs (AMD EPYC).", "Together these used 8.3 vCPU-minutes."]}}